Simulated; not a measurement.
{"formula": "RbCuF5", "space_group": "P4/mmm", "property": "effective masses", "method": {"name": "r²SCAN without spin–orbit coupling or phonons, as the bare bands' conductivity masses, averaged over each edge's carriers at 300 K", "program": "The DFT code and BoltzTraP2 26.3.1", "known_error": "We have no test on magnets, whose masses depend strongly on the functional."}, "notes": ["A carrier's mass is the harmonic mean over directions.", "The distance to the next band is the least at one k-point, among the states within 0.1 eV of the edge.", "The moments are held in their order, which a real crystal may have lost at 300 K. Another order, even of nearly the same energy, can halve or double a heavy mass.", "Values are capped at 50 mₑ. A heavier mass is only rough, and the interpolation's noise can make it far too light.", "The remaining notes are on the crystal's structure and ground state.", "r²SCAN can choose the wrong magnetic order, or give one to a crystal that really has none."], "caution": "Some of these results are doubtful; see the notes after them.", "values": {"electron_mass_mₑ": 0.81, "electron_masses_by_direction_mₑ": {"in the ab plane": "over 50", "along c": 0.27}, "electron_density_of_states_mass_mₑ": 6.6, "effective_density_of_conduction_states_at_300_K_per_cm3": 4.3e+20, "distance_to_the_next_conduction_band_of_its_spin_eV": 0.2, "hole_mass_mₑ": 0.59, "hole_masses_by_direction_mₑ": {"in the ab plane": 31, "along c": 0.2}, "hole_density_of_states_mass_mₑ": 5.3, "effective_density_of_valence_states_at_300_K_per_cm3": 3e+20, "distance_to_the_next_valence_band_of_its_spin_eV": 0.08}, "structure": {"cell": {"a": 5.45, "c": 3.869}, "sites": [["Rb", "1a", 0, 0, 0], ["Cu", "1d", 0.5, 0.5, 0.5], ["F", "1c", 0.5, 0.5, 0], ["F", "4k", 0.2718, 0.2718, 0.5]], "relaxed_in": "r²SCAN", "starting_structure": "a calculated one from the Alexandria database"}, "ground_state": {"method": "r²SCAN", "program": "dft", "energy_above_hull_meV_per_atom": 21, "magnetic_order": "antiferromagnetic"}, "notes_on_the_results": {"notes": ["Electrons: 83 mₑ in the ab plane and 0.27 along c, with a harmonic mean of 0.81. Their density-of-states mass, with all bands and valleys, is 6.64 mₑ. At the edge's own wavevector, the next band of its spin lies 0.32 eV higher. Among the states within 0.1 eV of the edge, that vertical distance falls to about 0.20 eV.", "The gap of these bands, 0.80 eV, is well under HSE06's, 2.41, but HSE06 can overstate the gaps of such compounds, so either may be the nearer.", "The magnetic cell is twice as large as the crystal's primitive cell. That folds the bands, so the next band can be the same one, brought from another wavevector.", "The remaining notes are on the crystal's structure and ground state.", "Without a U, the gap in r²SCAN of a compound with moments on an open d shell can be several times too narrow."]}, "run_times": {"this_property": ["r²SCAN single point with band energies, 6 runs (14 atoms, 192 k-points, spin-polarised): from 8 s (bands at 30 k-points) to 40 s (bands at 320 k-points) on 16 vCPUs, summing to 2.4 min.", "r²SCAN single point with band energies (14 atoms, 192 k-points, bands at 1 k-point, spin-polarised): 16 s on 4 vCPUs (Intel Xeon).", "BoltzTraP2, band interpolation and Boltzmann transport (14 atoms, 10 bands, 687 irreducible k-points): 20 s on 4 vCPUs (AMD EPYC).", "Together these used 41 vCPU-minutes."]}}